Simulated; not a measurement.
{"formula": "In2(HPO3)3", "space_group": "P6_3/m", "property": "electric field gradients and quadrupole couplings", "method": {"name": "r²SCAN", "program": "dft", "known_error": "In our tests on 74 crystals, 83 quadrupole couplings of various elements lay typically 10% from the measured ones, and within 25% four times in five, though small ones can be far off."}, "notes": ["The gradients are for atoms at rest. Vzz is the tensor's principal value of largest size. A coupling is the size of eQVzz/h, for the isotope's tabulated quadrupole moment Q (Stone, IAEA, INDC(NDS)-0833, 2021). A site's number counts its element's sites in the structure's order.", "Spin–orbit coupling is left out, which can move the gradients at and beside In. In our tests it moved some heavy elements' by next to nothing, and Bi's in Bi₂Se₃ by over half.", "Our tests had no ²H. Where water or a CH₃, NH₃ or NH₄ group turns, a measured coupling is an average, and can be far smaller.", "The remaining notes are on the crystal's structure and ground state.", "The gap in r²SCAN is typically 20 to 30% too narrow, by our tests."], "structure": {"cell": {"a": 8.318, "c": 7.731}, "sites": [["In", "4f", "1/3", "2/3", 0.0432], ["H", "6h", 0.0293, 0.1863, 0.25], ["P", "6h", 0.3483, 0.0404, 0.25], ["O", "6h", 0.1301, 0.5073, 0.25], ["O", "12i", 0.1508, 0.7292, 0.5844]], "relaxed_in": "r²SCAN", "starting_structure": "a measured one from the Crystallography Open Database"}, "values": {"sites": {"In": {"Vzz_1e21_V_per_m2": 0.56, "asymmetry": 0.0, "Vzz_axis": "along c", "isotope": "115In", "quadrupole_coupling_size_MHz": 10.5, "highest_NQR_line_MHz": 1.75}, "H": {"Vzz_1e21_V_per_m2": 1.76, "asymmetry": 0.01, "isotope": "2H", "quadrupole_coupling_size_MHz": 0.122, "highest_NQR_line_MHz": 0.092}, "P": {"Vzz_1e21_V_per_m2": -2.64, "asymmetry": 0.69}, "O1": {"Vzz_1e21_V_per_m2": 8.73, "asymmetry": 0.69, "isotope": "17O", "quadrupole_coupling_size_MHz": 5.41, "highest_NQR_line_MHz": 1.51}, "O2": {"Vzz_1e21_V_per_m2": 9.96, "asymmetry": 0.32, "isotope": "17O", "quadrupole_coupling_size_MHz": 6.16, "highest_NQR_line_MHz": 1.81}}}, "ground_state": {"method": "r²SCAN", "program": "dft", "energy_above_hull_meV_per_atom": 0, "magnetic_order": "none"}, "notes_on_the_results": {"notes": ["By Löwdin's projections, In's p orbital along the axis of Vzz holds 0.37 electrons, and the two across it 0.36 each on average. These counts move charge from anions to cations, so they compare only between sites with like neighbours, and to about 0.03 electron. In our tests an imbalance of under 0.2 electron followed the gradient poorly."]}, "run_times": {"this_property": ["r²SCAN single point with electric field gradients (34 atoms, 5×5×5 k-mesh): 12 s on 16 vCPUs (AMD EPYC).", "r²SCAN single point (34 atoms, 5×5×5 k-mesh): 9 s on 16 vCPUs (AMD EPYC).", "Together these used 5.6 vCPU-minutes."]}}